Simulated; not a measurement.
{"formula": "TaPtGa", "space_group": "F-43m", "property": "point defect", "of": {"defect": "Si on Ga's site"}, "method": {"name": "r²SCAN supercell at one k-point, searched from several starting structures in PBEsol, corrected for its size, and set against HSE06's band edges", "program": "VASP 6.6.1, with our DFT code for the band edges and the permittivity, and pydefect 0.10.1 for the correction"}, "notes": ["Charges from +1 to −1 were calculated, in a supercell of 48 atoms whose images lie 10.4 Å apart. There, at one mean-value k-point, away from Γ, VASP relaxed ten defect structures with PBEsol, and then, with r²SCAN, the best at each charge that the defect held. A relaxation stops, often at its first step in the second functional, once it is predicted to gain under 4 meV more in the first or 8 meV in the second, and that gain is counted. One that runs out of steps may have up to 50 meV left. The size correction (after Kumagai and Oba) uses a static permittivity of 24.", "Only the nearest neighbours are listed, so longer bonds may be left out.", "The remaining notes are on the crystal's structure and ground state.", "In an intermetallic compound, boride, carbide or silicide of a transition metal, the gap in r²SCAN can be too wide as well as too narrow.", "With spin–orbit coupling a gap in r²SCAN is usually too narrow, so it needn't be nearer the real one than the gap without."], "caution": "Some of these results are doubtful; see the notes after them.", "structure": {"cell": {"a": 6.018}, "sites": [["Ta", "4a", 0, 0, 0], ["Pt", "4c", 0.25, 0.25, 0.25], ["Ga", "4b", 0.5, 0.5, 0.5]], "relaxed_in": "r²SCAN", "starting_structure": "a calculated one from the Open Quantum Materials Database"}, "values": {"host_band_gap_eV": 1.63, "stable_charges": [1, 0], "further_charges_may_be_stable": true, "transition_levels": [{"charges": "+1/0", "above_valence_band_eV": 1.62, "below_conduction_band_eV": 0.01, "kind": "shallow donor"}], "formation_energy_with_fermi_level_at_valence_band_top_eV": {"+1": -0.66, "0": 0.97}, "formation_energy_with_fermi_level_in_mid_gap_eV": 0.16, "growth_for_these_energies": {"favours_the_defect": "most", "chemical_potentials_from_elements_at_0_K_eV": {"Si": -0.68, "Ga": -0.49}, "in_equilibrium_with": ["solid TaPtSi from the Materials Project"]}}, "ground_state": {"method": "r²SCAN", "program": "our DFT code", "energy_above_hull_meV_per_atom": 0, "magnetic_order": "none"}, "notes_on_the_results": {"notes": ["Aligned by the mean electrostatic potential, HSE06's valence-band top lies 0.21 eV below r²SCAN's, and its conduction-band bottom 0.16 eV above r²SCAN's, whose gap is 1.26 eV with the supercell's settings. These values leave out spin–orbit coupling, which narrows the ground state's gap by 0.16 eV. Unless it is said below, a deep level stays put while those edges move, so its depth changes by that edge's shift.", "The level (+1/0) is shallow: no deeper state of its electron was found by a search that began in PBEsol, and a hydrogen-like model with a calculated band mass of 0.24 free-electron masses binds it by under 0.01 eV.", "At a charge of +1, it has 4 Pt at 2.55 Å and 6 Ta at 3.03 Å, where Ga had 4 Pt at 2.61 Å and 6 Ta at 3.01 Å.", "This method can miss carriers that trap themselves on low-spin Co in its oxides, so it may miss one on Pt here, and a shallow level may in truth be deep. At a charge of −1 the extra electrons spread widely from each of the search's usual starting structures that settled in PBEsol, whose conduction band lies too low. So four distorted starting structures were relaxed again at a k-point where that band lies 0.51 eV higher. The lowest structure that kept those electrons localised gave no such state back at the usual k-point, with its atoms held. A DX centre isn't ruled out.", "With the Fermi level less than 0.66 eV above the valence-band top its energy is below zero, so it would form until it had pushed the Fermi level back."], "on_the_method": {"known_error": "Twenty donors' levels were 0.15 eV from measured ones on average, but the seven deeper than 0.1 eV were 0.4 off and the worst 1.4; formation energies were 0.5 eV off for Schottky and Frenkel pairs, nearly all in halides, and a like calculation of neutral oxygen vacancies was 0.8 eV off."}}, "run_times": {"this_property": ["Our DFT code, r²SCAN single point (3 atoms, 6×6×6 k-mesh): 5 s on 4 vCPUs (Intel Xeon).", "Our DFT code, HSE06 single point with band energies (3 atoms, 7×7×7 k-mesh, bands at 3 k-points): 15 s on 16 vCPUs (AMD EPYC).", "Our DFT code, r²SCAN single point with band energies (3 atoms, 7×7×7 k-mesh, bands at 4 k-points): 6 s on 4 vCPUs (Intel Xeon).", "Our DFT code, r²SCAN DFPT Γ-point phonons, permittivity and Born charges with their ground state (3 atoms, 432 k-points, 1,024-point k-mesh for the density and further k-points of its own for the field's response): 24 s on 4 vCPUs (AMD EPYC).", "pydefect, finite-size charge corrections, 10 runs: 2 to 3 s each on 4 vCPUs, summing to 22 s.", "Its runs, timed or not, include those on the perfect crystal, and any on an element, but not those behind its hull of competing phases."]}}